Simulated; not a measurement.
{"formula": "Ba2CaSnS4", "space_group": "P2/m", "property": "lattice thermal conductivity", "of": {"temperature_K": 300}, "method": {"name": "harmonic phonons by finite displacements in r²SCAN+rVV10", "program": "Our DFT code for the forces and phonopy 4.13 for the interpolation, with our own scripts for the force constants and sums", "known_error": "In our tests of r²SCAN, 11 of 136 crystals with a measured structure had an imaginary mode, and in 7 crystals whose lowest mode was at 20i to 73i cm⁻¹, VASP's lay within 9 cm⁻¹ of it."}, "notes": ["Wavevectors q are in the reciprocal axes of the conventional cell.", "The values leave out spin–orbit coupling.", "The remaining notes are on the crystal's structure and ground state.", "The gap in r²SCAN+rVV10 is typically 20 to 30% too narrow, by our tests."], "caution": "Some of these results are doubtful; see the notes after them.", "values": {"conductivity_W_per_m_K": null}, "structure": {"cell": {"a": 7.408, "b": 4.292, "c": 7.477, "beta": 109.38}, "sites": [["Ba", "1a", 0, 0, 0], ["Ba", "1f", 0, 0.5, 0.5], ["Ca", "1e", 0.5, 0.5, 0], ["Sn", "1g", 0.5, 0, 0.5], ["S", "2m", 0.2748, 0, 0.7629], ["S", "2n", 0.2722, 0.5, 0.2517]], "relaxed_in": "r²SCAN+rVV10", "starting_structure": "a calculated one from the Alexandria database"}, "ground_state": {"method": "r²SCAN+rVV10", "program": "our DFT code", "energy_above_hull_meV_per_atom": 99, "magnetic_order": "none"}, "notes_on_the_results": {"notes": ["No conductivity was calculated, since the Boltzmann equation needs every phonon to be real.", "There are imaginary modes at 5 of the 8 wavevectors that were calculated. The lowest calculated mode is 68i cm⁻¹ at q = (0, 1/2, 0). It has 47% of its kinetic energy on Sn, 34% on S and 19% on Ba. S moves furthest. So the crystal would distort at 0 K, unless zero-point motion prevents it. Heat can make such a structure stable, which harmonic phonons can't show."]}, "run_times": {"this_property": ["Our DFT code, r²SCAN+rVV10 single point (8 atoms, 128 k-points): 27 s on 4 vCPUs (Intel Xeon).", "Our DFT code, r²SCAN+rVV10 single point, 77 runs: from 6 s (8 atoms, 128 k-points) to 33 s (16 atoms, 4×4×4 k-mesh) on 16 vCPUs, summing to 22 min.", "Our DFT code, r²SCAN DFPT permittivity and Born charges with their ground state (8 atoms, 80 k-points, further k-points of its own for the field's response): 41 s on 16 vCPUs (Intel Xeon).", "phonopy, phonon spectrum and thermal properties from given force constants (8 atoms): 3 s on 4 vCPUs (AMD EPYC).", "phonopy, phonon density of states from given force constants (8 atoms): 2 s on 4 vCPUs (AMD EPYC).", "Together these used 6.0 vCPU-hours."]}}